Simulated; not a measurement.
{"formula": "Sr2O(CN2)", "space_group": "R-3m", "property": "point defect", "of": {"defect": "Mn on Sr's site"}, "method": {"name": "DD-RSH-CAM supercell at one k-point, with the atoms held where r²SCAN left them after a search in PBEsol, and corrected for its size", "program": "VASP 6.6.1, with our DFT code for the band gap and the permittivities, and pydefect 0.10.1 for the correction", "known_error": "Only four levels of V to Ni in semiconductors were checked, which were 0.5 eV from measured ones on average and up to 1.2."}, "notes": ["Charges from +5 to −3 were calculated, in a supercell of 48 atoms whose images lie 9.9 Å apart. There, at one mean-value k-point, away from Γ, VASP relaxed 56 defect structures with PBEsol, and then, with r²SCAN, the best at each charge that the defect held. A relaxation stops, often at its first step in the second functional, once it is predicted to gain under 4 meV more in the first or 8 meV in the second, and that gain is counted. One that runs out of steps may have up to 50 meV left. The size correction (after Kumagai and Oba) uses a static permittivity of 10.6 to 11.8 by axis.", "Only the nearest neighbours are listed, so longer bonds may be left out.", "In our tests on nine oxides of Zn, Cd or main-group metals, DD-RSH-CAM's gap was always wider than the measured one, by 0.7 eV on average. So this gap may be too wide, and levels may lie nearer one edge or both than is given.", "The remaining notes are on the crystal's structure and ground state.", "The gap in r²SCAN is typically 20 to 30% too narrow, by our tests."], "caution": "Some of these results are doubtful; see the notes after them.", "values": {"host_band_gap_eV": 6.39, "stable_charges": null, "transition_levels": [{"charges": "+5/+2", "above_valence_band_eV": null, "below_conduction_band_eV": null}, {"charges": "+2/+1", "above_valence_band_eV": null, "below_conduction_band_eV": null}, {"charges": "+1/0", "above_valence_band_eV": null, "below_conduction_band_eV": null}, {"charges": "0/-1", "above_valence_band_eV": null, "below_conduction_band_eV": null}, {"charges": "-1/-3", "above_valence_band_eV": null, "below_conduction_band_eV": null}]}, "structure": {"cell": {"a": 3.806, "c": 24.217}, "sites": [["Sr", "6c", 0, 0, 0.2268], ["C", "3a", 0, 0, 0], ["O", "3b", 0, 0, 0.5], ["N", "6c", 0, 0, 0.0507]], "relaxed_in": "r²SCAN", "starting_structure": "a calculated one, made by putting other elements into a structure from the Materials Project or the Crystallography Open Database and relaxing it with the learned potential PET-OMat"}, "ground_state": {"method": "r²SCAN", "program": "our DFT code", "energy_above_hull_meV_per_atom": 27, "magnetic_order": "none"}, "notes_on_the_results": {"notes": ["VASP then ran DD-RSH-CAM on eight of the defect's structures and on the perfect cell, with the atoms held. Those are the states that were stable in r²SCAN or might become so, with any other spin that lay lowest in PBEsol but that neither of the two could hold, and the hybrid hasn't tested any other charge. The valence-band top is the perfect cell's highest level, moved by r²SCAN's step from its k-point to the true top, and the gap of 6.4 eV is DD-RSH-CAM's by our DFT code. DD-RSH-CAM's share of exact exchange falls from 100% at short range to 31% at long range, which is the inverse of the crystal's electronic permittivity, and is half way between at 0.4 Å.", "As the Fermi level rises through the gap, the defect's charge seems to go from +5 to +2, then +1, then 0, then −1, then −3. (+5/+2) isn't settled: at a charge of +4, a further electron may well be held like the one before it, but this method can't show by how much. The charge of +2 may not be stable at all, since the state at a charge of +3 may lie lower. (+2/+1) isn't settled, and came out 0.43 eV above the valence-band top and 5.96 eV below the conduction-band bottom. (+1/0) isn't settled, and came out 1.56 eV above the valence-band top and 4.83 eV below the conduction-band bottom. (0/−1) isn't settled, and came out 5.94 eV above the valence-band top and 0.45 eV below the conduction-band bottom. (−1/−3) isn't settled, and came out 6.17 eV above the valence-band top and 0.22 eV below the conduction-band bottom. It takes more than one electron at once (negative U), and there the charge −2 lies 0.19 eV higher.", "Counting from the valence-band top, the study from r²SCAN's energies, in HSE06's gap of 4.9 eV, has (+2/+1) at 0.77 eV; (+1/0) at 1.63 eV; (0/−1) at 4.23 eV; (−1/−2) at 4.63 eV; (−2/−3) at 4.77 eV. That puts (+2/+1) 4.14 eV, (+1/0) 3.29 eV, (0/−1) 0.68 eV, (−1/−2) 0.28 eV and (−2/−3) 0.14 eV below HSE06's conduction-band bottom.", "At a charge of +2, with three unpaired electrons and 81% of the atoms' spin on one Mn, it has 3 O at 1.94 Å and 3 N at 2.13 to 2.15 Å, where Sr had 3 N at 2.58 Å and 3 O at 2.64 Å. At a charge of +5, with four unpaired electrons and 49% of the atoms' spin on one Mn, it has 3 O at 1.78 to 1.82 Å and 3 N at 2.04 to 2.21 Å, where Sr had 3 N at 2.58 Å and 3 O at 2.64 Å, and lies 0.3 Å off the site, and 3 O atoms have moved 0.6 to 0.8 Å towards the defect's site. At a charge of +1, with four unpaired electrons and 93% of the atoms' spin on one Mn, it has 2 O at 1.97 Å and 3 N at 2.11 to 2.22 Å, where Sr had 3 N at 2.58 Å and 3 O at 2.64 Å (of which 1 O is now 3.18 Å away), and lies 0.3 Å off the site. At a charge of 0, with five unpaired electrons and 98% of the atoms' spin on one Mn, it has 3 N at 2.13 to 2.23 Å and 1 O at 2.16 Å, where Sr had 3 N at 2.58 Å and 3 O at 2.64 Å (of which 2 O are now 3.13 Å away), and lies 0.4 Å off the site. At a charge of −1, with four unpaired electrons and 92% of the atoms' spin on one Mn, it has 3 N at 1.98 to 2.12 Å and 1 C at 2.25 Å, where Sr had 3 N at 2.58 Å and 3 O at 2.64 Å (of which 3 O are now 3.45 to 3.73 Å away), and lies 1.1 Å off the site.", "At a charge of +5, DD-RSH-CAM leaves a force of 1.6 eV/Å, net of any in the perfect cell, on an atom, so that state might gain up to some tenths of an eV by relaxing.", "Where Mn has a partly filled d or f shell, its levels are less sure, since its structures and spins come from semilocal functionals, and a hybrid too can misplace such a shell. That near the conduction-band bottom, and at so high a charge, (−1/−3) may not lie in the gap at all, given the error of the correction for the cell's size. At a charge of +5 the correction for the cell's size is 3.4 eV. It takes the charge as a point, and hasn't been tested here at so high a charge, so what rests on that state is less sure than usual.", "These further numbers aren't settled. By DD-RSH-CAM's own states, at +5, +2, +1, 0, −1, −2 and −3, (+5/+2) lies 0.22 eV above the valence-band top.", "In r²SCAN another spin lay about as low at a charge of −2. The hybrid may not have been run with that spin, so such a charge may be more stable than it seems here."]}, "run_times": {"this_property": ["Our DFT code, r²SCAN DFPT permittivity and Born charges with their ground state (6 atoms, 100 k-points, further k-points of its own for the field's response): 15 s on 4 vCPUs (AMD EPYC).", "Our DFT code, RPA@r²SCAN dielectric matrix at one q-point with its ground state (6 atoms, 4 k-points, 909 empty bands, 150 eV screening cutoff): 6 s on 16 vCPUs (Intel Xeon).", "Our DFT code, DD-RSH-CAM single point (6 atoms, 50 k-points): 12 s on 16 vCPUs (Intel Xeon).", "Our DFT code, DD-RSH-CAM's screened stand-in single point with band energies (6 atoms, 50 k-points, bands at 2 k-points): 12 s on 16 vCPUs (AMD EPYC).", "Our DFT code, r²SCAN single point (6 atoms, 100 k-points): 4 s on 4 vCPUs (AMD EPYC).", "Our DFT code, HSE06 single point with band energies (6 atoms, 50 k-points, bands at 2 k-points): 16 s on 16 vCPUs (AMD EPYC).", "Our DFT code, r²SCAN single point with band energies (6 atoms, 256 k-points, bands at 4 k-points): 6 s on 4 vCPUs (AMD EPYC).", "Our DFT code, r²SCAN DFPT Γ-point phonons, permittivity and Born charges with their ground state (6 atoms, 100 k-points, further k-points of its own for the field's response): 22 s on 4 vCPUs (AMD EPYC).", "pydefect, finite-size charge corrections, 75 runs: 1 to 4 s each on 4 vCPUs, summing to 2.6 min.", "Its runs, timed or not, include those on the perfect crystal, and the semilocal search for the defect's structures."]}}